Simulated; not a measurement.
{"series": "Adatoms on monolayer WS₂", "what_changes": "what is put in", "about": "These values are gathered from the members' own records, and the series may have further members that aren't given here. A pair of members is compared in the methods that have both. The methods disagree on it if two put it in opposite orders, each by more than any stated margin, and it's otherwise too close to tell if one is within that margin. Signs are counted likewise. A percentage is null where the mean size is within the margin. Agreement between methods doesn't show that they're right.", "quantities": [{"quantity": "the neutral defect's formation energy, with every element from its own phase, in eV", "methods_and_checks": ["Plane-wave DFT, of single defects or pairs in free-standing monolayers, in cells of 72 to 252 sites at Γ, with no spin–orbit coupling. Each charge's lowest shape and spin was searched for, and charged cells are corrected to a lone defect. HSE06, r²SCAN+rVV10 and rev-vdW-DF2 are relaxed on their own lattices. The screened hybrid, whose exact exchange follows the sheet's screening, is a single point on HSE06's structure. X_Y is X on a site of Y, v a vacancy, ad an adatom and i an interstitial. The levels missed their lab check, by about 15% of the gap against 12 that were measured on substrates, and ordered those no better than chance. HSE06's type of doping was right in 24 of 26 cases. No formation energy was checked against a measurement."], "members": [{"member": "H_ad", "HSE06": 1.93, "r²SCAN+rVV10": 1.87, "rev-vdW-DF2": 1.88}, {"member": "Li_ad", "note": "A carrier spreads over the cell, so this value depends on the cell's size. In r²SCAN+rVV10 it moves by +0.25 eV from Γ to the zone's boundary.", "HSE06": 0.25, "r²SCAN+rVV10": 0.05, "rev-vdW-DF2": 0.11}, {"member": "Be_ad", "HSE06": 2.8, "r²SCAN+rVV10": 2.81, "rev-vdW-DF2": 2.68}, {"member": "B_ad", "note": "At the charge 0 the same atoms were 1.2 eV lower as another defect, in HSE06, which isn't counted.", "HSE06": 4.26, "r²SCAN+rVV10": 4.22, "rev-vdW-DF2": 4.11}, {"member": "C_ad", "note": "At the charge 0, r²SCAN+rVV10 has another shape or spin than HSE06, and rev-vdW-DF2 starts from that. At the charge 0 the same atoms were 2.7 eV lower as another defect, in HSE06, which isn't counted.", "HSE06": 6.17, "r²SCAN+rVV10": 5.95, "rev-vdW-DF2": 5.97}, {"member": "N_ad", "note": "At the charge 0 the same atoms were 1.8 eV lower as another defect, in HSE06, which isn't counted.", "HSE06": 4.25, "r²SCAN+rVV10": 3.87, "rev-vdW-DF2": 3.9}, {"member": "O_ad", "HSE06": -0.19, "r²SCAN+rVV10": -0.42, "rev-vdW-DF2": -0.42}, {"member": "F_ad", "HSE06": -0.18, "r²SCAN+rVV10": -0.46, "rev-vdW-DF2": -0.49}, {"member": "Na_ad", "note": "A carrier spreads over the cell, so this value depends on the cell's size. In r²SCAN+rVV10 it moves by +0.24 eV from Γ to the zone's boundary.", "HSE06": 0.25, "r²SCAN+rVV10": -0.04, "rev-vdW-DF2": 0.06}, {"member": "Al_ad", "note": "A carrier spreads over the cell, so this value depends on the cell's size. In r²SCAN+rVV10 it moves by +0.19 eV from Γ to the zone's boundary.", "HSE06": 2.58, "r²SCAN+rVV10": 2.56, "rev-vdW-DF2": 2.13}, {"member": "Si_ad", "HSE06": 3.61, "r²SCAN+rVV10": 3.49, "rev-vdW-DF2": 3.29}, {"member": "P_ad", "note": "At the charge 0 the same atoms were 1.4 eV lower as another defect, in HSE06, which isn't counted.", "HSE06": 3.1, "r²SCAN+rVV10": 2.98, "rev-vdW-DF2": 2.92}, {"member": "S_ad", "HSE06": 1.31, "r²SCAN+rVV10": 1.2, "rev-vdW-DF2": 1.19}, {"member": "Cl_ad", "HSE06": 0.8, "r²SCAN+rVV10": 0.49, "rev-vdW-DF2": 0.47}, {"member": "K_ad", "note": "A carrier spreads over the cell, so this value depends on the cell's size. In r²SCAN+rVV10 it moves by +0.31 eV from Γ to the zone's boundary.", "HSE06": -0.37, "r²SCAN+rVV10": -0.72, "rev-vdW-DF2": -0.53}, {"member": "Ca_ad", "note": "A carrier spreads over the cell, so this value depends on the cell's size. In r²SCAN+rVV10 it moves by +0.19 eV from Γ to the zone's boundary. At the charge 0, r²SCAN+rVV10 has another shape or spin than HSE06, and rev-vdW-DF2 starts from that.", "HSE06": 1.2, "r²SCAN+rVV10": 0.89, "rev-vdW-DF2": 0.75}, {"member": "Sc_ad", "HSE06": 2.52, "r²SCAN+rVV10": 2.27, "rev-vdW-DF2": 2.26}, {"member": "Ti_ad", "note": "At the charge 0 the same atoms were 0.7 eV lower as another defect, in HSE06, which isn't counted.", "HSE06": 2.86, "r²SCAN+rVV10": 2.98, "rev-vdW-DF2": 3.18}, {"member": "V_ad", "note": "Its reservoir is a metal that HSE06 suits poorly.", "HSE06": 2.44, "r²SCAN+rVV10": 2.96, "rev-vdW-DF2": 3.34}, {"member": "Cr_ad", "note": "Its reservoir is a metal that HSE06 suits poorly.", "HSE06": 2.33, "r²SCAN+rVV10": 2.7, "rev-vdW-DF2": 3.25}, {"member": "Mn_ad", "note": "Its reservoir is a metal that HSE06 suits poorly. At the charge 0, r²SCAN+rVV10 has another shape or spin than HSE06, and rev-vdW-DF2 starts from that.", "HSE06": 2.16, "r²SCAN+rVV10": 2.64, "rev-vdW-DF2": 3.37}, {"member": "Fe_ad", "note": "Its reservoir is a metal that HSE06 suits poorly. At the charge 0, r²SCAN+rVV10 has another shape or spin than HSE06, and rev-vdW-DF2 starts from that.", "HSE06": 2.85, "r²SCAN+rVV10": 3.23, "rev-vdW-DF2": 3.07}, {"member": "Co_ad", "note": "Its reservoir is a metal that HSE06 suits poorly. At the charge 0, r²SCAN+rVV10 has another shape or spin than HSE06, and rev-vdW-DF2 starts from that.", "HSE06": 2.47, "r²SCAN+rVV10": 2.75, "rev-vdW-DF2": 2.66}, {"member": "Ni_ad", "note": "Its reservoir is a metal that HSE06 suits poorly.", "HSE06": 1.71, "r²SCAN+rVV10": 1.85, "rev-vdW-DF2": 1.7}, {"member": "Cu_ad", "HSE06": 2.46, "r²SCAN+rVV10": 2.68, "rev-vdW-DF2": 2.47}, {"member": "Zn_ad", "note": "At the charge 0, r²SCAN+rVV10 has another shape or spin than HSE06, and rev-vdW-DF2 starts from that.", "HSE06": 1.16, "r²SCAN+rVV10": 1.51, "rev-vdW-DF2": 0.95}, {"member": "Ga_ad", "note": "A carrier spreads over the cell, so this value depends on the cell's size. In r²SCAN+rVV10 it moves by +0.19 eV from Γ to the zone's boundary.", "HSE06": 1.97, "r²SCAN+rVV10": 1.98, "rev-vdW-DF2": 1.58}, {"member": "Ge_ad", "HSE06": 2.96, "r²SCAN+rVV10": 2.89, "rev-vdW-DF2": 2.66}, {"member": "As_ad", "note": "At the charge 0, r²SCAN+rVV10 has another shape or spin than HSE06, and rev-vdW-DF2 starts from that.", "HSE06": 2.71, "r²SCAN+rVV10": 2.77, "rev-vdW-DF2": 2.73}, {"member": "Se_ad", "HSE06": 1.38, "r²SCAN+rVV10": 1.34, "rev-vdW-DF2": 1.34}, {"member": "Br_ad", "HSE06": 0.81, "r²SCAN+rVV10": 0.79, "rev-vdW-DF2": 0.76}, {"member": "Rb_ad", "note": "A carrier spreads over the cell, so this value depends on the cell's size. In r²SCAN+rVV10 it moves by +0.32 eV from Γ to the zone's boundary.", "HSE06": -0.51, "r²SCAN+rVV10": -0.87, "rev-vdW-DF2": -0.65}, {"member": "Sr_ad", "note": "A carrier spreads over the cell, so this value depends on the cell's size. In r²SCAN+rVV10 it moves by +0.25 eV from Γ to the zone's boundary.", "HSE06": 0.9, "r²SCAN+rVV10": 0.56, "rev-vdW-DF2": 0.58}, {"member": "Y_ad", "note": "At the charge 0 the same atoms were 0.9 eV lower as another defect, in HSE06, which isn't counted.", "HSE06": 2.59, "r²SCAN+rVV10": 2.3, "rev-vdW-DF2": 2.26}, {"member": "Zr_ad", "note": "At the charge 0 the same atoms were 1.8 eV lower as another defect, in HSE06, which isn't counted.", "HSE06": 3.88, "r²SCAN+rVV10": 3.71, "rev-vdW-DF2": 3.82}, {"member": "Nb_ad", "note": "At the charge 0 the same atoms were 1.6 eV lower as another defect, in HSE06, which isn't counted.", "HSE06": 4.61, "r²SCAN+rVV10": 4.68, "rev-vdW-DF2": 4.9}, {"member": "Mo_ad", "note": "At the charge 0 the same atoms were 1.0 eV lower as another defect, in HSE06, which isn't counted.", "HSE06": 4.91, "r²SCAN+rVV10": 5.17, "rev-vdW-DF2": 5.74}, {"member": "Ru_ad", "note": "Its reservoir is a metal that HSE06 suits poorly.", "HSE06": 3.6, "r²SCAN+rVV10": 4.14, "rev-vdW-DF2": 4.28}, {"member": "Rh_ad", "note": "Its reservoir is a metal that HSE06 suits poorly.", "HSE06": 2.5, "r²SCAN+rVV10": 3.11, "rev-vdW-DF2": 3.11}, {"member": "Ag_ad", "HSE06": 2.15, "r²SCAN+rVV10": 2.45, "rev-vdW-DF2": 2.18}, {"member": "Cd_ad", "note": "At the charge 0, r²SCAN+rVV10 has another shape or spin than HSE06, and rev-vdW-DF2 starts from that.", "HSE06": 0.84, "r²SCAN+rVV10": 1.11, "rev-vdW-DF2": 0.67}, {"member": "Sn_ad", "HSE06": 2.55, "r²SCAN+rVV10": 2.44, "rev-vdW-DF2": 2.25}, {"member": "Sb_ad", "note": "At the charge 0, r²SCAN+rVV10 has another shape or spin than HSE06, and rev-vdW-DF2 starts from that.", "HSE06": 2.47, "r²SCAN+rVV10": 2.56, "rev-vdW-DF2": 2.63}, {"member": "Te_ad", "HSE06": 1.64, "r²SCAN+rVV10": 1.62, "rev-vdW-DF2": 1.57}, {"member": "I_ad", "HSE06": 0.9, "r²SCAN+rVV10": 0.91, "rev-vdW-DF2": 0.9}, {"member": "Cs_ad", "note": "A carrier spreads over the cell, so this value depends on the cell's size. In r²SCAN+rVV10 it moves by +0.33 eV from Γ to the zone's boundary.", "HSE06": -0.73, "r²SCAN+rVV10": -1.11, "rev-vdW-DF2": -0.88}, {"member": "Ba_ad", "note": "The defect overlaps its images, so this value depends on the cell's size. In r²SCAN+rVV10 it moves by +0.18 eV from Γ to the zone's boundary. In r²SCAN+rVV10 a carrier spreads over the cell, unlike in HSE06. At the charge 0, r²SCAN+rVV10 has another shape or spin than HSE06, and rev-vdW-DF2 starts from that.", "HSE06": 0.66, "r²SCAN+rVV10": 0.29, "rev-vdW-DF2": 0.36}, {"member": "La_ad", "note": "The defect overlaps its images, so this value depends on the cell's size. In r²SCAN+rVV10 it moves by +0.14 eV from Γ to the zone's boundary.", "HSE06": 2.0, "r²SCAN+rVV10": 1.78, "rev-vdW-DF2": 1.9}, {"member": "Lu_ad", "note": "At the charge 0 the same atoms were 0.6 eV lower as another defect, in HSE06, which isn't counted.", "HSE06": 2.74, "r²SCAN+rVV10": 2.74, "rev-vdW-DF2": 2.39}, {"member": "Hf_ad", "note": "At the charge 0 the same atoms were 2.2 eV lower as another defect, in HSE06, which isn't counted.", "HSE06": 4.68, "r²SCAN+rVV10": 4.5, "rev-vdW-DF2": 4.43}, {"member": "Ta_ad", "note": "At the charge 0 the same atoms were 2.4 eV lower as another defect, in HSE06, which isn't counted.", "HSE06": 5.74, "r²SCAN+rVV10": 5.72, "rev-vdW-DF2": 5.51}, {"member": "W_ad", "note": "At the charge 0 the same atoms were 2.4 eV lower as another defect, in HSE06, which isn't counted.", "HSE06": 6.71, "r²SCAN+rVV10": 6.64, "rev-vdW-DF2": 6.29}, {"member": "Re_ad", "note": "Its reservoir is a metal that HSE06 suits poorly. At the charge 0, r²SCAN+rVV10 has another shape or spin than HSE06, and rev-vdW-DF2 starts from that. At the charge 0 the same atoms were 1.7 eV lower as another defect, in HSE06, which isn't counted.", "HSE06": 6.63, "r²SCAN+rVV10": 6.78, "rev-vdW-DF2": 6.74}, {"member": "Os_ad", "note": "Its reservoir is a metal that HSE06 suits poorly.", "HSE06": 5.81, "r²SCAN+rVV10": 6.08, "rev-vdW-DF2": 5.99}, {"member": "Ir_ad", "note": "Its reservoir is a metal that HSE06 suits poorly.", "HSE06": 4.38, "r²SCAN+rVV10": 4.76, "rev-vdW-DF2": 4.61}, {"member": "Au_ad", "HSE06": 2.54, "r²SCAN+rVV10": 2.85, "rev-vdW-DF2": 2.54}, {"member": "Tl_ad", "note": "A carrier spreads over the cell, so this value depends on the cell's size. In r²SCAN+rVV10 it moves by +0.18 eV from Γ to the zone's boundary.", "HSE06": 1.31, "r²SCAN+rVV10": 1.26, "rev-vdW-DF2": 1.13}, {"member": "Pb_ad", "HSE06": 2.23, "r²SCAN+rVV10": 2.15, "rev-vdW-DF2": 2.15}, {"member": "Bi_ad", "note": "At the charge 0, r²SCAN+rVV10 has another shape or spin than HSE06, and rev-vdW-DF2 starts from that.", "HSE06": 2.26, "r²SCAN+rVV10": 2.27, "rev-vdW-DF2": 2.45}], "agreement": {"margin": 0.1, "all methods": {"on_each_member's_sign": {"agree": 57, "disagree": 0, "too_close_to_tell": 2}, "on_each_pair's_order": {"agree": 1520, "disagree": 88, "too_close_to_tell": 103}}, "r²SCAN+rVV10 against HSE06": {"on_each_member's_sign": {"agree": 57, "disagree": 0, "too_close_to_tell": 2}, "on_each_pair's_order": {"agree": 1563, "disagree": 39, "too_close_to_tell": 109}, "mean_difference": 0.0022, "mean_absolute_difference_as_percent_of_the_mean_size": 8.3, "mean_absolute_difference_in_changes_between_members_as_percent_of_their_mean_size": 15.1}, "rev-vdW-DF2 against HSE06": {"on_each_member's_sign": {"agree": 58, "disagree": 0, "too_close_to_tell": 1}, "on_each_pair's_order": {"agree": 1533, "disagree": 70, "too_close_to_tell": 108}, "mean_difference": -0.0231, "mean_absolute_difference_as_percent_of_the_mean_size": 10.5, "mean_absolute_difference_in_changes_between_members_as_percent_of_their_mean_size": 18.6}}}, {"quantity": "the (+1/0) level, in eV above the middle of each method's own gap", "methods_and_checks": ["Plane-wave DFT, of single defects or pairs in free-standing monolayers, in cells of 72 to 252 sites at Γ, with no spin–orbit coupling. Each charge's lowest shape and spin was searched for, and charged cells are corrected to a lone defect. HSE06, r²SCAN+rVV10 and rev-vdW-DF2 are relaxed on their own lattices. The screened hybrid, whose exact exchange follows the sheet's screening, is a single point on HSE06's structure. X_Y is X on a site of Y, v a vacancy, ad an adatom and i an interstitial. The levels missed their lab check, by about 15% of the gap against 12 that were measured on substrates, and ordered those no better than chance. HSE06's type of doping was right in 24 of 26 cases. No formation energy was checked against a measurement."], "members": [{"member": "H_ad", "note": "HSE06's gap is 2.36 eV. At the charge +1 the same atoms were 0.2 eV lower as another defect, in r²SCAN+rVV10's rough search, which isn't counted.", "HSE06": 0.09, "screened hybrid": 0.06, "r²SCAN+rVV10": 0.05, "rev-vdW-DF2": -0.01}, {"member": "Li_ad", "note": "HSE06's gap is 2.36 eV. A carrier spreads over the cell, so this is a shallow, band-like level whose depth is mostly set by the cell's size, above all in the screened hybrid. In r²SCAN+rVV10 it moves by +0.25 eV from Γ to the zone's boundary.", "HSE06": 0.69, "screened hybrid": 0.68, "r²SCAN+rVV10": 0.56, "rev-vdW-DF2": 0.52}, {"member": "Be_ad", "note": "HSE06's gap is 2.36 eV.", "HSE06": 0.15, "screened hybrid": 0.25, "r²SCAN+rVV10": 0.28, "rev-vdW-DF2": 0.17}, {"member": "B_ad", "note": "HSE06's gap is 2.36 eV. At the charge 0 the same atoms were 1.2 eV lower as another defect, in HSE06, which isn't counted.", "HSE06": -0.01, "screened hybrid": 0.05, "r²SCAN+rVV10": 0.08, "rev-vdW-DF2": 0.07}, {"member": "C_ad", "note": "HSE06's gap is 2.36 eV. At the charge 0, r²SCAN+rVV10 has another shape or spin than HSE06, and rev-vdW-DF2 starts from that. At the charge +1 the same atoms were 1.6 eV lower as another defect, in r²SCAN+rVV10's rough search, which isn't counted. At the charge 0 the same atoms were 2.7 eV lower as another defect, in HSE06, which isn't counted.", "HSE06": -0.16, "screened hybrid": -0.11, "r²SCAN+rVV10": -0.18, "rev-vdW-DF2": -0.03}, {"member": "N_ad", "note": "HSE06's gap is 2.36 eV. At the charge +1 the same atoms were 1.2 eV lower as another defect, in r²SCAN+rVV10's rough search, which isn't counted. At the charge 0 the same atoms were 1.8 eV lower as another defect, in HSE06, which isn't counted.", "HSE06": -0.84, "screened hybrid": -0.94, "r²SCAN+rVV10": -0.85, "rev-vdW-DF2": -0.64}, {"member": "O_ad", "note": "No such level was found in or near the gap."}, {"member": "F_ad", "note": "HSE06's gap is 2.36 eV.", "HSE06": -0.53, "screened hybrid": -0.6, "r²SCAN+rVV10": -0.6, "rev-vdW-DF2": -0.69}, {"member": "Na_ad", "note": "HSE06's gap is 2.36 eV. A carrier spreads over the cell, so this is a shallow, band-like level whose depth is mostly set by the cell's size, above all in the screened hybrid. In r²SCAN+rVV10 it moves by +0.24 eV from Γ to the zone's boundary.", "HSE06": 0.72, "screened hybrid": 0.7, "r²SCAN+rVV10": 0.59, "rev-vdW-DF2": 0.51}, {"member": "Al_ad", "note": "HSE06's gap is 2.36 eV. A carrier spreads over the cell, so this is a shallow, band-like level whose depth is mostly set by the cell's size, above all in the screened hybrid. In r²SCAN+rVV10 it moves by +0.19 eV from Γ to the zone's boundary.", "HSE06": 0.66, "screened hybrid": 0.64, "r²SCAN+rVV10": 0.53, "rev-vdW-DF2": 0.45}, {"member": "Si_ad", "note": "HSE06's gap is 2.36 eV.", "HSE06": -0.16, "screened hybrid": -0.23, "r²SCAN+rVV10": -0.24, "rev-vdW-DF2": -0.22}, {"member": "P_ad", "note": "HSE06's gap is 2.36 eV. At the charge 0 the same atoms were 1.4 eV lower as another defect, in HSE06, which isn't counted.", "HSE06": -0.7, "screened hybrid": -0.72, "r²SCAN+rVV10": -0.74, "rev-vdW-DF2": -0.81}, {"member": "S_ad", "note": "No such level was found in or near the gap."}, {"member": "Cl_ad", "note": "HSE06's gap is 2.36 eV.", "HSE06": -0.96, "screened hybrid": -0.98, "r²SCAN+rVV10": -0.95, "rev-vdW-DF2": -0.99}, {"member": "K_ad", "note": "HSE06's gap is 2.36 eV. A carrier spreads over the cell, so this is a shallow, band-like level whose depth is mostly set by the cell's size, above all in the screened hybrid. In r²SCAN+rVV10 it moves by +0.31 eV from Γ to the zone's boundary.", "HSE06": 0.74, "screened hybrid": 0.72, "r²SCAN+rVV10": 0.61, "rev-vdW-DF2": 0.57}, {"member": "Ca_ad", "note": "HSE06's gap is 2.36 eV. A carrier spreads over the cell, so this is a shallow, band-like level whose depth is mostly set by the cell's size, above all in the screened hybrid. In r²SCAN+rVV10 it moves by +0.19 eV from Γ to the zone's boundary. At the charge 0, r²SCAN+rVV10 has another shape or spin than HSE06, and rev-vdW-DF2 starts from that.", "HSE06": 0.64, "screened hybrid": 0.64, "r²SCAN+rVV10": 0.52, "rev-vdW-DF2": 0.36}, {"member": "Sc_ad", "note": "HSE06's gap is 2.36 eV.", "HSE06": 0.54, "screened hybrid": 0.49, "r²SCAN+rVV10": 0.39, "rev-vdW-DF2": 0.19}, {"member": "Ti_ad", "note": "HSE06's gap is 2.36 eV. At the charge 0 the same atoms were 0.7 eV lower as another defect, in HSE06, which isn't counted.", "HSE06": 0.52, "screened hybrid": 0.43, "r²SCAN+rVV10": 0.32, "rev-vdW-DF2": 0.06}, {"member": "V_ad", "note": "HSE06's gap is 2.36 eV.", "HSE06": 0.38, "screened hybrid": 0.14, "r²SCAN+rVV10": -0.01, "rev-vdW-DF2": -0.26}, {"member": "Cr_ad", "note": "HSE06's gap is 2.36 eV.", "HSE06": 0.39, "screened hybrid": 0.27, "r²SCAN+rVV10": 0.19, "rev-vdW-DF2": 0.11}, {"member": "Mn_ad", "note": "HSE06's gap is 2.36 eV. At the charge 0, r²SCAN+rVV10 has another shape or spin than HSE06, and rev-vdW-DF2 starts from that.", "HSE06": 0.46, "screened hybrid": 0.68, "r²SCAN+rVV10": 0.47, "rev-vdW-DF2": 0.08}, {"member": "Fe_ad", "note": "HSE06's gap is 2.36 eV. At the charge 0, r²SCAN+rVV10 has another shape or spin than HSE06, and rev-vdW-DF2 starts from that.", "HSE06": 0.4, "screened hybrid": 0.27, "r²SCAN+rVV10": 0.03, "rev-vdW-DF2": -0.35}, {"member": "Co_ad", "note": "HSE06's gap is 2.36 eV. At the charge 0, r²SCAN+rVV10 has another shape or spin than HSE06, and rev-vdW-DF2 starts from that.", "HSE06": 0.43, "screened hybrid": 0.33, "r²SCAN+rVV10": -0.11, "rev-vdW-DF2": -0.63}, {"member": "Ni_ad", "note": "HSE06's gap is 2.36 eV.", "HSE06": -0.35, "screened hybrid": -0.83, "r²SCAN+rVV10": -1.02, "rev-vdW-DF2": -1.19}, {"member": "Cu_ad", "note": "HSE06's gap is 2.36 eV.", "HSE06": 0.39, "screened hybrid": 0.32, "r²SCAN+rVV10": 0.24, "rev-vdW-DF2": 0.07}, {"member": "Zn_ad", "note": "HSE06's gap is 2.36 eV. At the charge 0, r²SCAN+rVV10 has another shape or spin than HSE06, and rev-vdW-DF2 starts from that.", "HSE06": -1.16, "screened hybrid": -0.98, "r²SCAN+rVV10": -0.91, "rev-vdW-DF2": -1.29}, {"member": "Ga_ad", "note": "HSE06's gap is 2.36 eV. A carrier spreads over the cell, so this is a shallow, band-like level whose depth is mostly set by the cell's size, above all in the screened hybrid. In r²SCAN+rVV10 it moves by +0.19 eV from Γ to the zone's boundary.", "HSE06": 0.67, "screened hybrid": 0.65, "r²SCAN+rVV10": 0.54, "rev-vdW-DF2": 0.45}, {"member": "Ge_ad", "note": "HSE06's gap is 2.36 eV.", "HSE06": -0.19, "screened hybrid": -0.26, "r²SCAN+rVV10": -0.26, "rev-vdW-DF2": -0.26}, {"member": "As_ad", "note": "HSE06's gap is 2.36 eV. At the charge 0, r²SCAN+rVV10 has another shape or spin than HSE06, and rev-vdW-DF2 starts from that.", "HSE06": -0.67, "screened hybrid": -0.58, "r²SCAN+rVV10": -0.6, "rev-vdW-DF2": -0.69}, {"member": "Se_ad", "note": "HSE06's gap is 2.36 eV. The defect overlaps its images, so this value depends on the cell's size.", "HSE06": -1.45, "screened hybrid": -1.4}, {"member": "Br_ad", "note": "HSE06's gap is 2.36 eV.", "HSE06": -1.12, "screened hybrid": -1.12, "r²SCAN+rVV10": -1.06, "rev-vdW-DF2": -1.07}, {"member": "Rb_ad", "note": "HSE06's gap is 2.36 eV. A carrier spreads over the cell, so this is a shallow, band-like level whose depth is mostly set by the cell's size, above all in the screened hybrid. In r²SCAN+rVV10 it moves by +0.32 eV from Γ to the zone's boundary.", "HSE06": 0.74, "screened hybrid": 0.72, "r²SCAN+rVV10": 0.61, "rev-vdW-DF2": 0.57}, {"member": "Sr_ad", "note": "HSE06's gap is 2.36 eV. A carrier spreads over the cell, so this is a shallow, band-like level whose depth is mostly set by the cell's size, above all in the screened hybrid. In r²SCAN+rVV10 it moves by +0.25 eV from Γ to the zone's boundary.", "HSE06": 0.65, "screened hybrid": 0.64, "r²SCAN+rVV10": 0.52, "rev-vdW-DF2": 0.5}, {"member": "Y_ad", "note": "HSE06's gap is 2.36 eV. At the charge 0 the same atoms were 0.9 eV lower as another defect, in HSE06, which isn't counted.", "HSE06": 0.42, "screened hybrid": 0.39, "r²SCAN+rVV10": 0.32, "rev-vdW-DF2": 0.14}, {"member": "Zr_ad", "note": "HSE06's gap is 2.36 eV. At the charge 0 the same atoms were 1.8 eV lower as another defect, in HSE06, which isn't counted.", "HSE06": 0.38, "screened hybrid": 0.34, "r²SCAN+rVV10": 0.26, "rev-vdW-DF2": 0.07}, {"member": "Nb_ad", "note": "HSE06's gap is 2.36 eV. At the charge 0 the same atoms were 1.6 eV lower as another defect, in HSE06, which isn't counted.", "HSE06": 0.07, "screened hybrid": -0.01, "r²SCAN+rVV10": -0.09, "rev-vdW-DF2": -0.23}, {"member": "Mo_ad", "note": "HSE06's gap is 2.36 eV. At the charge 0 the same atoms were 1.0 eV lower as another defect, in HSE06, which isn't counted.", "HSE06": 0.26, "screened hybrid": 0.14, "r²SCAN+rVV10": 0.1, "rev-vdW-DF2": 0.13}, {"member": "Ru_ad", "note": "HSE06's gap is 2.36 eV.", "HSE06": -0.26, "screened hybrid": -0.38, "r²SCAN+rVV10": -0.47, "rev-vdW-DF2": -0.66}, {"member": "Rh_ad", "note": "HSE06's gap is 2.36 eV.", "HSE06": -0.52, "screened hybrid": -0.63, "r²SCAN+rVV10": -0.72, "rev-vdW-DF2": -0.93}, {"member": "Ag_ad", "note": "HSE06's gap is 2.36 eV.", "HSE06": 0.01, "screened hybrid": 0.0, "r²SCAN+rVV10": -0.05, "rev-vdW-DF2": -0.26}, {"member": "Cd_ad", "note": "HSE06's gap is 2.36 eV. At the charge 0, r²SCAN+rVV10 has another shape or spin than HSE06, and rev-vdW-DF2 starts from that.", "HSE06": -1.22, "screened hybrid": -1.06, "r²SCAN+rVV10": -0.99, "rev-vdW-DF2": -1.24}, {"member": "Sn_ad", "note": "HSE06's gap is 2.36 eV.", "HSE06": -0.08, "screened hybrid": -0.13, "r²SCAN+rVV10": -0.13, "rev-vdW-DF2": -0.17}, {"member": "Sb_ad", "note": "HSE06's gap is 2.36 eV. At the charge 0, r²SCAN+rVV10 has another shape or spin than HSE06, and rev-vdW-DF2 starts from that.", "HSE06": -0.65, "screened hybrid": -0.59, "r²SCAN+rVV10": -0.52, "rev-vdW-DF2": -0.51}, {"member": "Te_ad", "note": "HSE06's gap is 2.36 eV.", "HSE06": -1.32, "screened hybrid": -1.29, "r²SCAN+rVV10": -1.22, "rev-vdW-DF2": -1.18}, {"member": "I_ad", "note": "HSE06's gap is 2.36 eV.", "HSE06": -1.18, "screened hybrid": -1.18, "r²SCAN+rVV10": -1.1, "rev-vdW-DF2": -1.08}, {"member": "Cs_ad", "note": "HSE06's gap is 2.36 eV. A carrier spreads over the cell, so this is a shallow, band-like level whose depth is mostly set by the cell's size, above all in the screened hybrid. In r²SCAN+rVV10 it moves by +0.32 eV from Γ to the zone's boundary.", "HSE06": 0.74, "screened hybrid": 0.73, "r²SCAN+rVV10": 0.62, "rev-vdW-DF2": 0.57}, {"member": "Ba_ad", "note": "HSE06's gap is 2.36 eV. The defect overlaps its images, so this value depends on the cell's size. In r²SCAN+rVV10 it moves by +0.17 eV from Γ to the zone's boundary. In r²SCAN+rVV10 and r²SCAN+rVV10 with spin–orbit coupling a carrier spreads over the cell, unlike in HSE06. At the charge 0, r²SCAN+rVV10 has another shape or spin than HSE06, and rev-vdW-DF2 starts from that.", "HSE06": 0.68, "screened hybrid": 0.67, "r²SCAN+rVV10": 0.57, "rev-vdW-DF2": 0.44}, {"member": "La_ad", "note": "HSE06's gap is 2.36 eV. The defect overlaps its images, so this value depends on the cell's size. In r²SCAN+rVV10 it moves by +0.13 eV from Γ to the zone's boundary.", "HSE06": 0.68, "screened hybrid": 0.66, "r²SCAN+rVV10": 0.55, "rev-vdW-DF2": 0.38}, {"member": "Lu_ad", "note": "HSE06's gap is 2.36 eV. At the charge 0 the same atoms were 0.6 eV lower as another defect, in HSE06, which isn't counted.", "HSE06": 0.57, "screened hybrid": 0.43, "r²SCAN+rVV10": 0.38, "rev-vdW-DF2": 0.28}, {"member": "Hf_ad", "note": "HSE06's gap is 2.36 eV. At the charge 0 the same atoms were 2.2 eV lower as another defect, in HSE06, which isn't counted.", "HSE06": 0.42, "screened hybrid": 0.38, "r²SCAN+rVV10": 0.3, "rev-vdW-DF2": 0.14}, {"member": "Ta_ad", "note": "HSE06's gap is 2.36 eV. At the charge 0 the same atoms were 2.4 eV lower as another defect, in HSE06, which isn't counted.", "HSE06": -0.08, "screened hybrid": -0.06, "r²SCAN+rVV10": -0.08, "rev-vdW-DF2": -0.1}, {"member": "W_ad", "note": "HSE06's gap is 2.36 eV. At the charge +1, r²SCAN+rVV10 has another shape or spin than HSE06, and rev-vdW-DF2 starts from that. At the charge +1 the same atoms were 1.8 eV lower as another defect, in HSE06, which isn't counted. At the charge 0 the same atoms were 2.4 eV lower as another defect, in HSE06, which isn't counted.", "HSE06": -0.33, "screened hybrid": -0.39, "r²SCAN+rVV10": -0.45, "rev-vdW-DF2": -0.5}, {"member": "Re_ad", "note": "HSE06's gap is 2.36 eV. At the charge 0, r²SCAN+rVV10 has another shape or spin than HSE06, and rev-vdW-DF2 starts from that. At the charge +1 the same atoms were 1.1 eV lower as another defect, in r²SCAN+rVV10's rough search, which isn't counted. At the charge 0 the same atoms were 1.7 eV lower as another defect, in HSE06, which isn't counted.", "HSE06": 0.06, "screened hybrid": -0.03, "r²SCAN+rVV10": -0.27, "rev-vdW-DF2": -0.89}, {"member": "Os_ad", "note": "HSE06's gap is 2.36 eV.", "HSE06": -0.48, "screened hybrid": -0.55, "r²SCAN+rVV10": -0.6, "rev-vdW-DF2": -0.74}, {"member": "Ir_ad", "note": "HSE06's gap is 2.36 eV.", "HSE06": -0.73, "screened hybrid": -0.77, "r²SCAN+rVV10": -0.8, "rev-vdW-DF2": -0.93}, {"member": "Au_ad", "note": "HSE06's gap is 2.36 eV.", "HSE06": -0.68, "screened hybrid": -0.73, "r²SCAN+rVV10": -0.72, "rev-vdW-DF2": -0.75}, {"member": "Tl_ad", "note": "HSE06's gap is 2.36 eV. A carrier spreads over the cell, so this is a shallow, band-like level whose depth is mostly set by the cell's size, above all in the screened hybrid. In r²SCAN+rVV10 it moves by +0.18 eV from Γ to the zone's boundary.", "HSE06": 0.69, "screened hybrid": 0.67, "r²SCAN+rVV10": 0.57, "rev-vdW-DF2": 0.45}, {"member": "Pb_ad", "note": "HSE06's gap is 2.36 eV.", "HSE06": -0.02, "screened hybrid": -0.06, "r²SCAN+rVV10": -0.06, "rev-vdW-DF2": -0.12}, {"member": "Bi_ad", "note": "HSE06's gap is 2.36 eV. At the charge 0, r²SCAN+rVV10 has another shape or spin than HSE06, and rev-vdW-DF2 starts from that.", "HSE06": -0.62, "screened hybrid": -0.61, "r²SCAN+rVV10": -0.55, "rev-vdW-DF2": -0.51}], "agreement": {"margin": 0.1, "all methods": {"on_each_member's_sign": {"agree": 40, "disagree": 3, "too_close_to_tell": 14}, "on_each_pair's_order": {"agree": 1229, "disagree": 85, "too_close_to_tell": 282}}, "screened hybrid against HSE06": {"on_each_member's_sign": {"agree": 49, "disagree": 0, "too_close_to_tell": 8}, "on_each_pair's_order": {"agree": 1359, "disagree": 10, "too_close_to_tell": 227}, "mean_difference": -0.0333, "mean_absolute_difference_as_percent_of_the_mean_size": 12.9, "mean_absolute_difference_in_changes_between_members_as_percent_of_their_mean_size": 13.3}, "r²SCAN+rVV10 against HSE06": {"on_each_member's_sign": {"agree": 44, "disagree": 1, "too_close_to_tell": 11}, "on_each_pair's_order": {"agree": 1270, "disagree": 23, "too_close_to_tell": 247}, "mean_difference": -0.0959, "mean_absolute_difference_as_percent_of_the_mean_size": 26.8, "mean_absolute_difference_in_changes_between_members_as_percent_of_their_mean_size": 23.5}, "rev-vdW-DF2 against HSE06": {"on_each_member's_sign": {"agree": 40, "disagree": 3, "too_close_to_tell": 13}, "on_each_pair's_order": {"agree": 1196, "disagree": 77, "too_close_to_tell": 267}, "mean_difference": -0.212, "mean_absolute_difference_as_percent_of_the_mean_size": 47.2, "mean_absolute_difference_in_changes_between_members_as_percent_of_their_mean_size": 38.2}}}, {"quantity": "the (0/-1) level, in eV above the middle of each method's own gap", "methods_and_checks": ["Plane-wave DFT, of single defects or pairs in free-standing monolayers, in cells of 72 to 252 sites at Γ, with no spin–orbit coupling. Each charge's lowest shape and spin was searched for, and charged cells are corrected to a lone defect. HSE06, r²SCAN+rVV10 and rev-vdW-DF2 are relaxed on their own lattices. The screened hybrid, whose exact exchange follows the sheet's screening, is a single point on HSE06's structure. X_Y is X on a site of Y, v a vacancy, ad an adatom and i an interstitial. The levels missed their lab check, by about 15% of the gap against 12 that were measured on substrates, and ordered those no better than chance. HSE06's type of doping was right in 24 of 26 cases. No formation energy was checked against a measurement."], "members": [{"member": "H_ad", "note": "HSE06's gap is 2.36 eV.", "HSE06": 0.93, "screened hybrid": 0.94, "r²SCAN+rVV10": 0.89, "rev-vdW-DF2": 0.72}, {"member": "Li_ad", "note": "No such level was found in or near the gap."}, {"member": "Be_ad", "note": "HSE06's gap is 2.36 eV.", "HSE06": 1.47, "screened hybrid": 1.41, "r²SCAN+rVV10": 1.32, "rev-vdW-DF2": 1.2}, {"member": "B_ad", "note": "HSE06's gap is 2.36 eV. At the charge 0 the same atoms were 1.2 eV lower as another defect, in HSE06, which isn't counted. At the charge -1 the same atoms were 2.0 eV lower as another defect, in r²SCAN+rVV10's rough search, which isn't counted.", "HSE06": 1.03, "screened hybrid": 1.01, "r²SCAN+rVV10": 0.94, "rev-vdW-DF2": 0.88}, {"member": "C_ad", "note": "HSE06's gap is 2.36 eV. At the charge 0, r²SCAN+rVV10 has another shape or spin than HSE06, and rev-vdW-DF2 starts from that. At the charge 0 the same atoms were 2.7 eV lower as another defect, in HSE06, which isn't counted. At the charge -1 the same atoms were 4.0 eV lower as another defect, in HSE06, which isn't counted.", "HSE06": 1.36, "screened hybrid": 1.14, "r²SCAN+rVV10": 1.18, "rev-vdW-DF2": 0.98}, {"member": "N_ad", "note": "HSE06's gap is 2.36 eV. At the charge 0 the same atoms were 1.8 eV lower as another defect, in HSE06, which isn't counted.", "HSE06": 0.44, "screened hybrid": 0.41, "r²SCAN+rVV10": 0.36, "rev-vdW-DF2": 0.19}, {"member": "O_ad", "note": "No such level was found in or near the gap."}, {"member": "F_ad", "note": "HSE06's gap is 2.36 eV.", "HSE06": 0.1, "screened hybrid": 0.09, "r²SCAN+rVV10": 0.07, "rev-vdW-DF2": -0.07}, {"member": "Na_ad", "note": "No such level was found in or near the gap."}, {"member": "Al_ad", "note": "No such level was found in or near the gap."}, {"member": "Si_ad", "note": "HSE06's gap is 2.36 eV. At the charge -1 the carrier is lower when spread over the cell in HSE06 and r²SCAN+rVV10, where a higher state that holds it is counted.", "HSE06": 1.55, "screened hybrid": 1.49, "r²SCAN+rVV10": 1.39, "rev-vdW-DF2": 1.19}, {"member": "P_ad", "note": "HSE06's gap is 2.36 eV. At the charge 0 the same atoms were 1.4 eV lower as another defect, in HSE06, which isn't counted.", "HSE06": 0.9, "screened hybrid": 0.84, "r²SCAN+rVV10": 0.77, "rev-vdW-DF2": 0.59}, {"member": "S_ad", "note": "HSE06's gap is 2.36 eV.", "HSE06": 1.57, "screened hybrid": 1.52, "r²SCAN+rVV10": 1.44, "rev-vdW-DF2": 1.29}, {"member": "Cl_ad", "note": "HSE06's gap is 2.36 eV.", "HSE06": 0.17, "screened hybrid": 0.15, "r²SCAN+rVV10": 0.12, "rev-vdW-DF2": 0.02}, {"member": "K_ad", "note": "No such level was found in or near the gap."}, {"member": "Ca_ad", "note": "No such level was found in or near the gap."}, {"member": "Sc_ad", "note": "HSE06's gap is 2.36 eV.", "HSE06": 1.43, "screened hybrid": 1.39, "r²SCAN+rVV10": 1.31, "rev-vdW-DF2": 1.07}, {"member": "Ti_ad", "note": "HSE06's gap is 2.36 eV. At the charge 0 the same atoms were 0.7 eV lower as another defect, in HSE06, which isn't counted.", "HSE06": 1.51, "screened hybrid": 1.41, "r²SCAN+rVV10": 1.3, "rev-vdW-DF2": 1.08}, {"member": "V_ad", "note": "HSE06's gap is 2.36 eV. At the charge -1 the carrier is lower when spread over the cell in HSE06 and r²SCAN+rVV10, where a higher state that holds it is counted.", "HSE06": 1.65, "screened hybrid": 1.57, "r²SCAN+rVV10": 1.43, "rev-vdW-DF2": 1.3}, {"member": "Cr_ad", "note": "No such level was found in or near the gap."}, {"member": "Mn_ad", "note": "No such level was found in or near the gap."}, {"member": "Fe_ad", "note": "No such level was found in or near the gap."}, {"member": "Co_ad", "note": "HSE06's gap is 2.36 eV. At the charge 0, r²SCAN+rVV10 has another shape or spin than HSE06, and rev-vdW-DF2 starts from that.", "HSE06": 1.48, "screened hybrid": 0.84, "r²SCAN+rVV10": 0.82, "rev-vdW-DF2": 0.44}, {"member": "Ni_ad", "note": "No such level was found in or near the gap."}, {"member": "Cu_ad", "note": "HSE06's gap is 2.36 eV. At the charge -1, r²SCAN+rVV10 has another shape or spin than HSE06, and rev-vdW-DF2 starts from that.", "HSE06": 1.42, "screened hybrid": 1.46, "r²SCAN+rVV10": 1.36, "rev-vdW-DF2": 1.12}, {"member": "Zn_ad", "note": "No such level was found in or near the gap."}, {"member": "Ga_ad", "note": "HSE06's gap is 2.36 eV. A carrier spreads over the cell at one of the two charges, so this value depends on the cell's size. In r²SCAN+rVV10 it moves by -0.00 eV from Γ to the zone's boundary. At the charge -1 the carrier is lower when spread over the cell in HSE06 and r²SCAN+rVV10, where a higher state that holds it is counted.", "HSE06": 1.61, "screened hybrid": 1.53, "r²SCAN+rVV10": 1.44, "rev-vdW-DF2": 1.26}, {"member": "Ge_ad", "note": "No such level was found in or near the gap."}, {"member": "As_ad", "note": "HSE06's gap is 2.36 eV. At the charge 0, r²SCAN+rVV10 has another shape or spin than HSE06, and rev-vdW-DF2 starts from that.", "HSE06": 1.18, "screened hybrid": 0.98, "r²SCAN+rVV10": 0.91, "rev-vdW-DF2": 0.71}, {"member": "Se_ad", "note": "HSE06's gap is 2.36 eV.", "HSE06": 1.52, "screened hybrid": 1.46, "r²SCAN+rVV10": 1.38, "rev-vdW-DF2": 1.24}, {"member": "Br_ad", "note": "HSE06's gap is 2.36 eV.", "HSE06": 0.3, "screened hybrid": 0.27, "r²SCAN+rVV10": 0.23, "rev-vdW-DF2": 0.12}, {"member": "Rb_ad", "note": "No such level was found in or near the gap."}, {"member": "Sr_ad", "note": "No such level was found in or near the gap."}, {"member": "Y_ad", "note": "HSE06's gap is 2.36 eV. At the charge -1 the carrier is lower when spread over the cell in r²SCAN+rVV10, where a higher state that holds it is counted. At the charge 0 the same atoms were 0.9 eV lower as another defect, in HSE06, which isn't counted.", "HSE06": 1.5, "screened hybrid": 1.51, "r²SCAN+rVV10": 1.44, "rev-vdW-DF2": 1.26}, {"member": "Zr_ad", "note": "HSE06's gap is 2.36 eV. At the charge 0 the same atoms were 1.8 eV lower as another defect, in HSE06, which isn't counted.", "HSE06": 1.42, "screened hybrid": 1.38, "r²SCAN+rVV10": 1.3, "rev-vdW-DF2": 1.12}, {"member": "Nb_ad", "note": "HSE06's gap is 2.36 eV. At the charge 0 the same atoms were 1.6 eV lower as another defect, in HSE06, which isn't counted.", "HSE06": 1.46, "screened hybrid": 1.44, "r²SCAN+rVV10": 1.36, "rev-vdW-DF2": 1.12}, {"member": "Mo_ad", "note": "HSE06's gap is 2.36 eV. At the charge -1 the carrier is lower when spread over the cell in HSE06, where a higher state that holds it is counted. At the charge 0 the same atoms were 1.0 eV lower as another defect, in HSE06, which isn't counted.", "HSE06": 1.53, "screened hybrid": 1.46, "r²SCAN+rVV10": 1.25, "rev-vdW-DF2": 0.63}, {"member": "Ru_ad", "note": "HSE06's gap is 2.36 eV.", "HSE06": 0.98, "screened hybrid": 0.88, "r²SCAN+rVV10": 0.79, "rev-vdW-DF2": 0.55}, {"member": "Rh_ad", "note": "HSE06's gap is 2.36 eV.", "HSE06": 0.56, "screened hybrid": 0.42, "r²SCAN+rVV10": 0.33, "rev-vdW-DF2": 0.17}, {"member": "Ag_ad", "note": "HSE06's gap is 2.36 eV.", "HSE06": 1.45, "screened hybrid": 1.41, "r²SCAN+rVV10": 1.28, "rev-vdW-DF2": 1.04}, {"member": "Cd_ad", "note": "No such level was found in or near the gap."}, {"member": "Sn_ad", "note": "No such level was found in or near the gap."}, {"member": "Sb_ad", "note": "HSE06's gap is 2.36 eV. At the charge 0, r²SCAN+rVV10 has another shape or spin than HSE06, and rev-vdW-DF2 starts from that. At the charge -1 the carrier is lower when spread over the cell in HSE06, where a higher state that holds it is counted.", "HSE06": 1.53, "screened hybrid": 1.41, "r²SCAN+rVV10": 1.22, "rev-vdW-DF2": 0.83}, {"member": "Te_ad", "note": "HSE06's gap is 2.36 eV.", "HSE06": 1.46, "screened hybrid": 1.39, "r²SCAN+rVV10": 1.32, "rev-vdW-DF2": 1.18}, {"member": "I_ad", "note": "HSE06's gap is 2.36 eV.", "HSE06": 0.49, "screened hybrid": 0.47, "r²SCAN+rVV10": 0.42, "rev-vdW-DF2": 0.28}, {"member": "Cs_ad", "note": "No such level was found in or near the gap."}, {"member": "Ba_ad", "note": "No such level was found in or near the gap."}, {"member": "La_ad", "note": "HSE06's gap is 2.36 eV.", "HSE06": 1.66, "screened hybrid": 1.59, "r²SCAN+rVV10": 1.48, "rev-vdW-DF2": 1.2}, {"member": "Lu_ad", "note": "HSE06's gap is 2.36 eV. At the charge -1, r²SCAN+rVV10 has another shape or spin than HSE06, and rev-vdW-DF2 starts from that. At the charge -1 the carrier is lower when spread over the cell in HSE06, where a higher state that holds it is counted. At the charge 0 the same atoms were 0.6 eV lower as another defect, in HSE06, which isn't counted.", "HSE06": 1.53, "screened hybrid": 1.51, "r²SCAN+rVV10": 1.37, "rev-vdW-DF2": 1.26}, {"member": "Hf_ad", "note": "HSE06's gap is 2.36 eV. At the charge 0 the same atoms were 2.2 eV lower as another defect, in HSE06, which isn't counted. At the charge -1 the same atoms were 2.8 eV lower as another defect, in r²SCAN+rVV10's rough search, which isn't counted.", "HSE06": 1.23, "screened hybrid": 1.3, "r²SCAN+rVV10": 1.19, "rev-vdW-DF2": 0.99}, {"member": "Ta_ad", "note": "HSE06's gap is 2.36 eV. At the charge 0 the same atoms were 2.4 eV lower as another defect, in HSE06, which isn't counted. At the charge -1 the same atoms were 2.9 eV lower as another defect, in r²SCAN+rVV10's rough search, which isn't counted.", "HSE06": 0.96, "screened hybrid": 0.97, "r²SCAN+rVV10": 0.93, "rev-vdW-DF2": 0.83}, {"member": "W_ad", "note": "HSE06's gap is 2.36 eV. At the charge 0 the same atoms were 2.4 eV lower as another defect, in HSE06, which isn't counted.", "HSE06": 0.92, "screened hybrid": 0.91, "r²SCAN+rVV10": 0.88, "rev-vdW-DF2": 0.84}, {"member": "Re_ad", "note": "HSE06's gap is 2.36 eV. At the charge 0, r²SCAN+rVV10 has another shape or spin than HSE06, and rev-vdW-DF2 starts from that. At the charge 0 the same atoms were 1.7 eV lower as another defect, in HSE06, which isn't counted. At the charge -1 the same atoms were 1.7 eV lower as another defect, in r²SCAN+rVV10's rough search, which isn't counted.", "HSE06": 0.78, "screened hybrid": 0.69, "r²SCAN+rVV10": 0.66, "rev-vdW-DF2": 0.48}, {"member": "Os_ad", "note": "HSE06's gap is 2.36 eV.", "HSE06": 0.82, "screened hybrid": 0.75, "r²SCAN+rVV10": 0.69, "rev-vdW-DF2": 0.5}, {"member": "Ir_ad", "note": "HSE06's gap is 2.36 eV.", "HSE06": 0.42, "screened hybrid": 0.36, "r²SCAN+rVV10": 0.3, "rev-vdW-DF2": 0.17}, {"member": "Au_ad", "note": "HSE06's gap is 2.36 eV.", "HSE06": 1.11, "screened hybrid": 1.07, "r²SCAN+rVV10": 0.95, "rev-vdW-DF2": 0.69}, {"member": "Tl_ad", "note": "HSE06's gap is 2.36 eV. A carrier spreads over the cell at one of the two charges, so this value depends on the cell's size. In r²SCAN+rVV10 it moves by +0.13 eV from Γ to the zone's boundary. At the charge -1 the carrier is lower when spread over the cell in HSE06, where a higher state that holds it is counted.", "HSE06": 1.64, "screened hybrid": 1.59, "r²SCAN+rVV10": 1.44, "rev-vdW-DF2": 1.3}, {"member": "Pb_ad", "note": "No such level was found in or near the gap."}, {"member": "Bi_ad", "note": "No such level was found in or near the gap."}], "agreement": {"margin": 0.1, "all methods": {"on_each_member's_sign": {"agree": 37, "disagree": 0, "too_close_to_tell": 2}, "on_each_pair's_order": {"agree": 497, "disagree": 27, "too_close_to_tell": 217}}, "screened hybrid against HSE06": {"on_each_member's_sign": {"agree": 38, "disagree": 0, "too_close_to_tell": 1}, "on_each_pair's_order": {"agree": 543, "disagree": 7, "too_close_to_tell": 191}, "mean_difference": -0.0679, "mean_absolute_difference_as_percent_of_the_mean_size": 6.5, "mean_absolute_difference_in_changes_between_members_as_percent_of_their_mean_size": 17.3}, "r²SCAN+rVV10 against HSE06": {"on_each_member's_sign": {"agree": 38, "disagree": 0, "too_close_to_tell": 1}, "on_each_pair's_order": {"agree": 532, "disagree": 7, "too_close_to_tell": 202}, "mean_difference": -0.149, "mean_absolute_difference_as_percent_of_the_mean_size": 12.9, "mean_absolute_difference_in_changes_between_members_as_percent_of_their_mean_size": 20.8}, "rev-vdW-DF2 against HSE06": {"on_each_member's_sign": {"agree": 37, "disagree": 0, "too_close_to_tell": 2}, "on_each_pair's_order": {"agree": 512, "disagree": 26, "too_close_to_tell": 203}, "mean_difference": -0.341, "mean_absolute_difference_as_percent_of_the_mean_size": 29.5, "mean_absolute_difference_in_changes_between_members_as_percent_of_their_mean_size": 36.0}}}]}